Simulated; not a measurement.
{"formula": "Na4Au2SbAs", "space_group": "Amm2", "property": "electric field gradients and quadrupole couplings", "method": {"name": "r²SCAN", "program": "dft", "known_error": "These runs use's own PAW data, which differ from the ground state's."}, "notes": ["The gradients are for atoms at rest. Vzz is the tensor's principal value of largest size. A coupling is the size of eQVzz/h, for the isotope's tabulated quadrupole moment Q (Stone, IAEA, INDC(NDS)-0833, 2021). A site's number counts its element's sites in the structure's order.", "Spin–orbit coupling is left out, which can move the gradients at and beside Au and Sb. In our tests it moved some heavy elements' by next to nothing, and Bi's in Bi₂Se₃ by over half.", "The remaining notes are on the crystal's structure and ground state.", "With spin–orbit coupling a gap in r²SCAN is usually too narrow, so it needn't be nearer the real one than the gap without."], "caution": "The crystal's structure or ground state is in some doubt; see the notes after the results.", "structure": {"cell": {"a": 5.787, "b": 9.046, "c": 7.357}, "sites": [["Na", "4d", 0, 0.1744, 0], ["Na", "4e", 0.5, 0.184, 0.3133], ["Au", "4c", 0.2514, 0, 0.677], ["Sb", "2a", 0, 0, 0.3714], ["As", "2b", 0.5, 0, 0.9565]], "relaxed_in": "r²SCAN", "starting_structure": "a calculated one from the Open Quantum Materials Database"}, "values": {"sites": {"Na1": {"Vzz_1e21_V_per_m2": -0.52, "asymmetry": 0.53, "isotope": "23Na", "quadrupole_coupling_size_MHz": 1.32, "highest_NQR_line_MHz": 0.688}, "Na2": {"Vzz_1e21_V_per_m2": -0.64, "asymmetry": 0.21, "isotope": "23Na", "quadrupole_coupling_size_MHz": 1.61, "highest_NQR_line_MHz": 0.809}, "Au": {"Vzz_1e21_V_per_m2": -42.7, "asymmetry": 0.54, "Vzz_axis": "along its bonds to As and Sb", "isotope": "197Au", "quadrupole_coupling_size_MHz": 565, "highest_NQR_line_MHz": 296}, "Sb": {"Vzz_1e21_V_per_m2": -13.1, "asymmetry": 0.35, "isotope": "121Sb", "quadrupole_coupling_size_MHz": 172, "highest_NQR_line_MHz": 50.5}, "As": {"Vzz_1e21_V_per_m2": -9.41, "asymmetry": 0.1, "isotope": "75As", "quadrupole_coupling_size_MHz": 70.8, "highest_NQR_line_MHz": 35.4}}}, "ground_state": {"method": "r²SCAN", "program": "dft", "energy_above_hull_meV_per_atom": 5, "magnetic_order": "none"}, "notes_on_the_results": {"notes": ["By Löwdin's projections in the DFT code, Au's d orbitals hold 9.76 electrons, and dxy + dx²−y² − (dxz + dyz)/2 − dz² is +0.15, with z along the axis of Vzz. These counts move charge from anions to cations, so they compare only between sites with like neighbours, and to about 0.03 electron. A positive imbalance makes Vzz more positive, but uneven p orbitals, which aren't counted, often outweigh it.", "The gradient at Au is less sure than the known error says. Those of linear gold(I) were 11 to 38% too small, and those of square-planar gold(III) up to 1.9 mm/s off, most of all where the measured one is near zero.", "The remaining notes are on the crystal's structure and ground state.", "Without spin–orbit coupling, a narrow gap in r²SCAN of a compound of Sb, Te, Hg or Tl can be too wide as well as too narrow."]}, "run_times": {"this_property": ["r²SCAN single point with electric field gradients (8 atoms, 200 k-points): 35 s on 4 vCPUs (Intel Xeon).", "r²SCAN single point (8 atoms, 200 k-points): 48 s on 4 vCPUs (Intel Xeon).", "Together these used 5.5 vCPU-minutes."]}}